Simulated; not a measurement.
{"formula": "C16H13NO3S", "space_group": "P-1", "property": "electric field gradients and quadrupole couplings", "method": {"name": "r²SCAN+rVV10", "program": "dft", "known_error": "In our tests on 74 crystals, 83 quadrupole couplings of various elements lay typically 10% from the measured ones, and within 25% four times in five, though small ones can be far off."}, "notes": ["The gradients are for atoms at rest. Vzz is the tensor's principal value of largest size. A coupling is the size of eQVzz/h, for the isotope's tabulated quadrupole moment Q (Stone, IAEA, INDC(NDS)-0833, 2021). A site's number counts its element's sites in the structure's order.", "Our tests had no ²H, and no ¹⁴N in a molecule. Where water or a CH₃, NH₃ or NH₄ group turns, a measured coupling is an average, and can be far smaller.", "The remaining notes are on the crystal's structure and ground state.", "In a crystal of molecules, the gap in r²SCAN+rVV10 was typically 35 to 45% narrower than by G₀W₀ in our tests."], "caution": "Some of these results are doubtful; see the notes after them.", "values": {"sites": {"C1": {"Vzz_1e21_V_per_m2": 2.81, "asymmetry": 0.08}, "C2": {"Vzz_1e21_V_per_m2": 0.86, "asymmetry": 0.8}, "C3": {"Vzz_1e21_V_per_m2": 3.14, "asymmetry": 0.22}, "C4": {"Vzz_1e21_V_per_m2": 3.68, "asymmetry": 0.16}, "C5": {"Vzz_1e21_V_per_m2": 2.84, "asymmetry": 0.06}, "C6": {"Vzz_1e21_V_per_m2": 3.1, "asymmetry": 0.21}, "C7": {"Vzz_1e21_V_per_m2": -3.63, "asymmetry": 0.9}, "C8": {"Vzz_1e21_V_per_m2": -2.12, "asymmetry": 0.4}, "C9": {"Vzz_1e21_V_per_m2": 2.9, "asymmetry": 0.05}, "C10": {"Vzz_1e21_V_per_m2": 2.85, "asymmetry": 0.29}, "C11": {"Vzz_1e21_V_per_m2": 2.14, "asymmetry": 0.66}, "C12": {"Vzz_1e21_V_per_m2": 2.74, "asymmetry": 0.16}, "C13": {"Vzz_1e21_V_per_m2": 3.3, "asymmetry": 0.25}, "C14": {"Vzz_1e21_V_per_m2": 3.71, "asymmetry": 0.21}, "C15": {"Vzz_1e21_V_per_m2": 3.54, "asymmetry": 0.48}, "C16": {"Vzz_1e21_V_per_m2": 3.03, "asymmetry": 0.13}, "H1": {"Vzz_1e21_V_per_m2": 2.78, "asymmetry": 0.03, "isotope": "2H", "quadrupole_coupling_size_MHz": 0.192, "highest_NQR_line_MHz": 0.146}, "H2": {"Vzz_1e21_V_per_m2": 2.84, "asymmetry": 0.06, "isotope": "2H", "quadrupole_coupling_size_MHz": 0.196, "highest_NQR_line_MHz": 0.15}, "H3": {"Vzz_1e21_V_per_m2": 2.77, "asymmetry": 0.04, "isotope": "2H", "quadrupole_coupling_size_MHz": 0.192, "highest_NQR_line_MHz": 0.146}, "H4": {"Vzz_1e21_V_per_m2": 2.83, "asymmetry": 0.06, "isotope": "2H", "quadrupole_coupling_size_MHz": 0.195, "highest_NQR_line_MHz": 0.149}, "H5": {"Vzz_1e21_V_per_m2": 2.72, "asymmetry": 0.04, "isotope": "2H", "quadrupole_coupling_size_MHz": 0.188, "highest_NQR_line_MHz": 0.143}, "H6": {"Vzz_1e21_V_per_m2": 2.89, "asymmetry": 0.07, "isotope": "2H", "quadrupole_coupling_size_MHz": 0.2, "highest_NQR_line_MHz": 0.153}, "H7": {"Vzz_1e21_V_per_m2": 2.88, "asymmetry": 0.06, "isotope": "2H", "quadrupole_coupling_size_MHz": 0.199, "highest_NQR_line_MHz": 0.152}, "H8": {"Vzz_1e21_V_per_m2": 2.85, "asymmetry": 0.05, "isotope": "2H", "quadrupole_coupling_size_MHz": 0.197, "highest_NQR_line_MHz": 0.15}, "H9": {"Vzz_1e21_V_per_m2": 2.79, "asymmetry": 0.06, "isotope": "2H", "quadrupole_coupling_size_MHz": 0.193, "highest_NQR_line_MHz": 0.147}, "H10": {"Vzz_1e21_V_per_m2": 2.82, "asymmetry": 0.04, "isotope": "2H", "quadrupole_coupling_size_MHz": 0.195, "highest_NQR_line_MHz": 0.148}, "H11": {"Vzz_1e21_V_per_m2": 2.77, "asymmetry": 0.07, "isotope": "2H", "quadrupole_coupling_size_MHz": 0.192, "highest_NQR_line_MHz": 0.147}, "H12": {"Vzz_1e21_V_per_m2": 2.8, "asymmetry": 0.06, "isotope": "2H", "quadrupole_coupling_size_MHz": 0.194, "highest_NQR_line_MHz": 0.148}, "H13": {"Vzz_1e21_V_per_m2": 2.85, "asymmetry": 0.06, "isotope": "2H", "quadrupole_coupling_size_MHz": 0.197, "highest_NQR_line_MHz": 0.151}, "O1": {"Vzz_1e21_V_per_m2": 17.1, "asymmetry": 0.92, "isotope": "17O", "quadrupole_coupling_size_MHz": 10.6, "highest_NQR_line_MHz": 2.84}, "O2": {"Vzz_1e21_V_per_m2": 11.5, "asymmetry": 0.12, "isotope": "17O", "quadrupole_coupling_size_MHz": 7.12, "highest_NQR_line_MHz": 2.13}, "O3": {"Vzz_1e21_V_per_m2": 11.2, "asymmetry": 0.16, "isotope": "17O", "quadrupole_coupling_size_MHz": 6.96, "highest_NQR_line_MHz": 2.08}, "N": {"Vzz_1e21_V_per_m2": -9.65, "asymmetry": 0.23, "Vzz_axis": "at 55° to its shortest bond (to C)", "isotope": "14N", "quadrupole_coupling_size_MHz": 4.77, "highest_NQR_line_MHz": 3.86}, "S": {"Vzz_1e21_V_per_m2": 8.24, "asymmetry": 0.04, "isotope": "33S", "quadrupole_coupling_size_MHz": 13.8, "highest_NQR_line_MHz": 6.92}}}, "structure": {"cell": {"a": 8.799, "b": 9.172, "c": 9.241, "alpha": 67.02, "beta": 78.45, "gamma": 73.86}, "sites": [["C", "2i", 0.0433, 0.4392, 0.2014], ["C", "2i", 0.0445, 0.6692, 0.2837], ["C", "2i", 0.1038, 0.2834, 0.1999], ["C", "2i", 0.1179, 0.5049, 0.2739], ["C", "2i", 0.187, 0.9676, 0.6604], ["C", "2i", 0.2179, 0.9197, 0.8181], ["C", "2i", 0.2236, 0.8552, 0.5882], ["C", "2i", 0.2418, 0.1919, 0.2721], ["C", "2i", 0.2601, 0.4135, 0.3387], ["C", "2i", 0.2786, 0.7596, 0.9021], ["C", "2i", 0.288, 0.6887, 0.669], ["C", "2i", 0.3118, 0.6414, 0.831], ["C", "2i", 0.3223, 0.2561, 0.34], ["C", "2i", 0.367, 0.4743, 0.914], ["C", "2i", 0.3733, 0.4271, 0.6761], ["C", "2i", 0.3977, 0.3666, 0.8371], ["H", "2i", 0.0444, 0.7643, 0.1665], ["H", "2i", 0.0648, 0.4889, 0.853], ["H", "2i", 0.0795, 0.3255, 0.6655], ["H", "2i", 0.0448, 0.232, 0.1452], ["H", "2i", 0.1084, 0.6965, 0.3562], ["H", "2i", 0.1332, 0.0923, 0.5957], ["H", "2i", 0.1933, 1.0096, 0.8733], ["H", "2i", 0.3013, 0.7223, 0.0239], ["H", "2i", 0.32, 0.4672, 0.3902], ["H", "2i", 0.3832, 0.4338, 0.038], ["H", "2i", 0.4001, 0.3422, 0.6145], ["H", "2i", 0.4297, 0.1829, 0.3949], ["H", "2i", 0.44, 0.2373, 0.8966], ["O", "2i", 0.1873, 0.9, 0.4343], ["O", "2i", 0.2657, 0.9676, 0.1561], ["O", "2i", 0.4652, 0.9277, 0.3335], ["N", "2i", 0.3198, 0.5814, 0.5936], ["S", "2i", 0.3066, 0.9884, 0.288]], "relaxed_in": "r²SCAN+rVV10", "starting_structure": "a measured one from the Crystallography Open Database"}, "ground_state": {"method": "r²SCAN+rVV10", "program": "dft", "energy_above_hull_meV_per_atom": 230, "magnetic_order": "none"}, "notes_on_the_results": {"notes": ["By Löwdin's projections, N's p orbital along the axis of Vzz holds 1.62 electrons, and the two across it 1.14 each on average. These counts move charge from anions to cations, so they compare only between sites with like neighbours, and to about 0.03 electron. In our tests such counts followed large changes of a gradient, but not always those of about 10%.", "Where the asymmetry is near 1, Vzz's sign and axis say little."]}, "run_times": {"this_property": ["r²SCAN+rVV10 single point with electric field gradients (68 atoms, 64 k-points): 22 s on 16 vCPUs (AMD EPYC).", "r²SCAN+rVV10 single point (68 atoms, 64 k-points): 86 s on 16 vCPUs (Intel Xeon).", "Together these used 29 vCPU-minutes."]}}